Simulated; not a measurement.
{"formula": "Rb3PaU3Te8", "space_group": "R-3m", "property": "band gap", "method": {"name": "HSE06, without phonons or spin–orbit coupling", "program": "dft", "known_error": "We have no test on such magnets, and in our tests on four magnetic dioxides of actinides HSE06 missed the measured gap by 0.3 eV on average."}, "notes": ["HSE06 with spin–orbit coupling isn't set up here for magnets.", "The remaining notes are on the crystal's structure and ground state.", "Few compounds of Pa have been made, so a missing competing phase is likelier than usual.", "A partly filled 5f shell has several states in r²SCAN, and a calculation can end in one that is up to 0.1 eV per atom above the lowest, with another gap and another ranking of the magnetic orders.", "The ground state's moments on protactinium and uranium are the spins alone, without the orbital moments that spin–orbit coupling brings. The real moments on protactinium and uranium, and their order, may be quite different, or they may vanish.", "r²SCAN+rVV10 can choose the wrong magnetic order, or give one to a crystal that really has none."], "caution": "The crystal's structure or ground state is in some doubt; see the notes after the results.", "values": {"band_gap_eV": 1.07, "gap_type": "direct", "valence_top_at": "Γ", "conduction_bottom_at": "Γ", "least_direct_gap_eV": 1.07, "band_gap_with_spin_orbit_eV": null}, "structure": {"cell": {"a": 9.101, "c": 25.687}, "sites": [["Rb", "9d", 0.5, 0, 0.5], ["Pa", "3a", 0, 0, 0], ["U", "9e", 0.5, 0, 0], ["Te", "6c", 0, 0, 0.2641], ["Te", "18h", 0.1641, 0.8359, 0.0679]], "relaxed_in": "r²SCAN+rVV10", "starting_structure": "a calculated one from the Alexandria database"}, "ground_state": {"method": "r²SCAN+rVV10", "program": "dft", "energy_above_hull_meV_per_atom": 14, "band_gap_eV": 0.33, "magnetic_order": "ferrimagnetic", "kind_of_order_is_decided_in_this_method": false}, "notes_on_the_results": {"notes": ["Both edges belong to the majority spin.", "Spin–orbit coupling, which is left out, splits the 5f bands of protactinium and uranium, and may change this gap markedly.", "The remaining notes are on the crystal's structure and ground state.", "The magnetic order is undecided, since the lowest states are too close to rank with confidence.", "Spin–orbit coupling, which is left out, splits the 5f bands of protactinium and uranium, and may change the band gap markedly."]}, "run_times": {"this_property": ["HSE06 single point with band energies, with its SCF unconverged, 3 runs (15 atoms, 12 k-points, bands at 6 k-points, spin-polarised): 1.8 to 3.3 min each on 32 vCPUs (Intel Xeon), summing to 7.4 min.", "PBEsol+U single point, 2 runs (15 atoms, 8 k-points, spin-polarised): 74 s to 11 min each on 4 vCPUs (Intel Xeon).", "PBEsol+U search for the lowest filling of the orbitals (15 atoms, 8 k-points, spin-polarised, light settings): 16 min on 4 vCPUs (Intel Xeon).", "HSE06 single point with band energies (15 atoms, 12 k-points, bands at 6 k-points, spin-polarised): 44 min on 32 vCPUs (Intel Xeon).", "Together these used 29 vCPU-hours."]}}